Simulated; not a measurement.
{"film": "amorphous ZrSiO₄", "guest": "W", "charge": "0", "method": "Plane-wave PAW DFT in our DFT code, at Γ, in fixed periodic cells with one added atom of the guest. Many starts were proposed by a learned potential, and r²SCAN found every structure here, with a cutoff of 330 eV, coarse grids and a held total spin. Energies are single points at those structures, with a free spin and the program's search for lower electronic states, in r²SCAN, r²SCAN+rVV10 and PBEsol at 570 eV, and in HSE06 and DD-PBE0 at 510 eV. (The cutoffs are smooth, and the program's warnings quote their upper ends, 10% higher.) Another method may prefer another site, spin or path than r²SCAN's. DD-PBE0 is PBE0 with 1/ε∞ of exact exchange, here 0.3. A full shell with a wide gap was tested for a magnetic state only in r²SCAN. There is no spin–orbit coupling, and no thermal or zero-point term. A cell's highest filled and lowest empty Kohn–Sham levels are given where they lie at the guest, shifted for its images, which can put them outside the gap.", "cells": "The film is modelled by 6 periodic cells, with no surface, which were chosen from 8 for a low energy, a wide gap and few dangling bonds. First the learned potential PET-MAD-S 1.6 quenched them from the melt at a median rate of about 70 K/ps, with springs to keep hot anions from pairing. r²SCAN, in an earlier build of our DFT code, then aged each by keeping whichever of over 100 local disturbances lowered it, and r²SCAN+rVV10 relaxed it to zero stress. This record uses 2 of them.", "check_against_measurements": "This film and charge haven't been checked. In the method's main check, which it missed, singly charged ions' barriers in SiO₂ and As₂Se₃ were about a quarter too low. Six looser comparisons were from 56% too low to 31% too high, and four disputed or doubtful measurements were missed by factors of 2 to 9.", "known_errors": "Cells' barriers scatter by a median 21% of their mean. A missed chain leaves a barrier too high, and a missed site too low. Searched twice as hard from another seed, 11 barriers under 2.8 eV moved by a mean of 7% (37% at worst). Higher ones are usually too high: 11 moved by a mean of 12% (39% at worst), mostly downwards. The RPA, at r²SCAN's structures, differed from 113 full shells' barriers by a mean of 4%, and VASP's r²SCAN from 14 barriers by 1%. In cells four times as large, 9 barriers at charge +1 moved by a mean of 1.4%, and 3 other saddles weren't found again. Real films have rarer and deeper traps, and other defects, than a few small cells do.", "film_alone": {"atoms_in_a_cell": {"O": 72, "Si": 18, "Zr": 18}, "density_g_per_cm3": 3.84, "r²SCAN_permittivity_at_Γ_as_a_median_of_three_cells": {"static": 10.43, "optical": 3.29}, "gap_at_Γ_eV": {"r²SCAN": 4.34, "r²SCAN+rVV10": 4.32, "PBEsol": 3.81, "HSE06": 5.51, "DD-PBE0": 6.78}}, "definitions": "A cell's barrier is the highest top on the lowest chain of hops found that takes the guest from its lowest site to a site at least 10 Å away, and counts from the lowest site. The search, in r²SCAN, pulled the guest from the low sites in many directions, ran elastic bands between some of them, converged the saddles that mattered, and relaxed to both sides of each. The other methods were run only at the first site and r²SCAN's one or two highest tops, so they can miss their own highest. It's that atom's own barrier, with no field and no other defect. The charge is the whole cell's, and the barrier has no correction for its images. The film's strain energy is that of its atoms as they stand, with the guest taken away, over the untouched film. Its lasting change compares the last site with the first, each emptied and relaxed. Two of the film's atoms count as bonded up to 0.33 Å over their covalent radii's sum, unless both are Si, Ge, B or P and they share two or more N, O or C neighbours. A bond is listed as broken or made only if their distance also changes by over 0.5 Å, and a metal's contacts with metals, Si or Ge aren't listed.", "this_charge's_mean_energy_over_the_stablest_at_mid-gap_eV": {"r²SCAN": 2.95, "HSE06": 4.09}, "methods_spread_percent_of_r²SCAN's": 5, "methods_agree_on_the_cells'_order": true, "rates": {"about": "log₁₀ of the rate a second of such a move, from each method's mean barrier, with an assumed prefactor of 10¹³ a second, no field, and the film and the charge unchanged. An error of 0.2 eV is 1.5 powers of ten at 400 °C.", "100 °C": {"r²SCAN": -26.3, "r²SCAN+rVV10": -25.9, "PBEsol": -25.4, "HSE06": -27.2, "DD-PBE0": -27.5, "r²SCAN's_slowest_and_fastest_cells": [-29.9, -22.6]}, "400 °C": {"r²SCAN": -8.8, "r²SCAN+rVV10": -8.6, "PBEsol": -8.3, "HSE06": -9.3, "DD-PBE0": -9.5, "r²SCAN's_slowest_and_fastest_cells": [-10.8, -6.8]}}, "by_cell": {"cell 1": {"search": "9 paths that a learned potential proposed, 275 pulls and 20 bands met 209 sites and 38 converged saddles, in 13,778 force calls, of which the last 5,204 gained little or nothing.", "r²SCAN": {"first_site": {"film's_bonds_changed": {"broken": {"Zr–O": 2}, "made": {"Zr–O": 2}}, "neighbours_Å": "O 1.94, O 2.10, O 2.15, O 2.16, Zr 2.71", "guest's_Bader_charge_e": 0.96, "cell's_moment_μB": 2.0, "guest's_Hirshfeld_moment_μB": 1.18, "highest_filled_level": {"over_the_film's_valence_edge_eV": 2.72, "share_on_the_guest": 0.46}, "lowest_empty_level": {"over_the_film's_valence_edge_eV": 3.84, "share_on_the_guest": 0.34}, "film's_strain_energy_eV": 4.34, "atoms_within_3.6_Å_of_the_guest_xyz": "O -0.21 1.69 -0.93; O 1.63 0.21 1.30; O -0.57 -1.38 -1.54; O -0.28 -1.31 1.69; Zr -2.01 0.11 1.81; Zr -1.18 -2.47 0.17; Zr -0.39 2.91 0.84; Zr 1.78 -1.91 1.62; Si 2.84 1.25 1.44; O 0.78 -3.36 0.50; O -2.97 -1.63 1.21"}, "highest_top": {"distance_from_the_lowest_site_Å": 6.1, "film's_bonds_changed_since_then": {"broken": {"Zr–O": 2}, "made": {"Zr–O": 1}}, "neighbours_Å": "O 2.11, O 2.18, O 2.19", "guest's_Bader_charge_e": 0.84, "cell's_moment_μB": 2.0, "guest's_Hirshfeld_moment_μB": 2.16, "film's_strain_energy_eV": 3.2, "atoms_within_3.6_Å_of_the_guest_xyz": "O 1.01 -1.56 1.00; O 2.09 0.53 0.25; O -1.92 -0.29 -1.01; Si 2.52 -0.98 0.76; Si -1.31 -1.16 -2.28; Zr -0.40 -2.90 0.20; O -0.04 -0.40 -2.96; O -1.55 2.60 -1.28; O -1.92 -2.34 1.40; O -0.99 -2.69 -1.82; Si -0.72 2.82 1.79; O 1.95 2.66 -1.10; O 3.08 -1.73 -0.61; O -3.12 -0.10 1.77"}, "hops": [{"top_eV": 2.24, "neighbours_at_the_top_Å": "O 2.13, O 2.13, O 2.19, O 2.59, Zr 2.69, O 2.85", "next_site_eV": 1.36, "neighbours_there_Å": "O 2.06, O 2.08, O 2.26, O 2.34, Si 2.38, Zr 3.04", "guest_moves_Å": 3.9, "film's_largest_move_Å": 1.5, "lesser_sites_passed": 8}, {"top_eV": 2.32, "neighbours_at_the_top_Å": "O 1.92, O 2.19, O 2.33, O 2.75, O 2.77, Zr 2.83, Zr 2.88", "next_site_eV": 1.12, "neighbours_there_Å": "O 2.01, O 2.09, O 2.16, O 2.27, Zr 2.73, O 2.85", "guest_moves_Å": 2.2, "film's_largest_move_Å": 1.4, "lesser_sites_passed": 2}, {"top_eV": 3.17, "neighbours_at_the_top_Å": "O 2.11, O 2.18, O 2.19", "next_site_eV": 0.87, "neighbours_there_Å": "O 2.14, O 2.15, O 2.24, O 2.34, Si 2.45, Si 2.48, O 2.63", "guest_moves_Å": 2.4, "film's_largest_move_Å": 2.2, "lesser_sites_passed": 5}, {"top_eV": 2.58, "neighbours_at_the_top_Å": "O 1.99, O 2.00, Si 2.50, O 2.51", "next_site_eV": 1.16, "neighbours_there_Å": "O 1.98, O 2.02, O 2.26, O 2.41, Si 2.41, Si 2.44", "guest_moves_Å": 2.7, "film's_largest_move_Å": 1.2, "lesser_sites_passed": 2}, {"top_eV": 3.0, "neighbours_at_the_top_Å": "O 2.07, O 2.11, O 2.14, O 2.39, Si 2.40, O 2.53, Zr 2.72", "next_site_eV": 1.35, "neighbours_there_Å": "O 1.94, O 2.02, O 2.10, O 2.16", "guest_moves_Å": 3.4, "film's_largest_move_Å": 1.8, "lesser_sites_passed": 3}, {"top_eV": 1.82, "neighbours_at_the_top_Å": "O 2.04, O 2.10, O 2.34, O 2.57", "next_site_eV": 1.58, "neighbours_there_Å": "O 2.09, O 2.10, O 2.11, O 2.26", "guest_moves_Å": 2.0, "film's_largest_move_Å": 0.8}], "film's_bonds_changed_at_the_end": {"broken": {"Zr–O": 9, "Si–O": 1}, "made": {"Zr–O": 7}}, "lasting_change_in_the_film_eV": 0.0}}, "cell 2": {"search": "14 paths that a learned potential proposed, 237 pulls (23 of them drawing together atoms of the film that had lost a bond) and 22 bands met 213 sites and 54 converged saddles, in 15,001 force calls, of which the last 4,189 gained little or nothing.", "r²SCAN": {"lowest_site": {"film's_bonds_changed": {"broken": {"Zr–O": 2, "Si–O": 1}, "made": {"Zr–O": 2}}, "neighbours_Å": "O 1.81, O 1.91, Si 2.44, Zr 2.60", "guest's_Bader_charge_e": 1.1, "cell's_moment_μB": 0, "highest_filled_level": {"over_the_film's_valence_edge_eV": 2.64, "share_on_the_guest": 0.61}, "film's_strain_energy_eV": 7.35, "atoms_within_3.6_Å_of_the_guest_xyz": "O -1.81 0.07 -0.03; O 1.69 -0.33 0.82; Si 0.19 2.43 -0.11; Zr 0.20 -0.74 2.48; O -0.04 -2.52 1.45; O -1.56 0.66 -2.74; O -1.68 0.10 2.78; Zr -2.73 1.26 1.44; O -0.04 2.98 -1.60; O 1.08 -2.08 -2.57; O 1.66 3.04 0.36; O 3.15 1.29 -1.08"}, "highest_top": {"distance_from_the_lowest_site_Å": 10.9, "film's_bonds_changed_since_then": {"broken": {"Si–O": 3, "Zr–O": 3}, "made": {"Zr–O": 4, "Si–O": 1}}, "neighbours_Å": "O 1.71, O 1.95, O 2.24, Si 2.33, Si 2.50", "guest's_Bader_charge_e": 1.43, "cell's_moment_μB": 0, "highest_filled_level": {"over_the_film's_valence_edge_eV": 1.77, "share_on_the_guest": 0.43}, "lowest_empty_level": {"over_the_film's_valence_edge_eV": 3.43, "share_on_the_guest": 0.35}, "film's_strain_energy_eV": 14.73, "atoms_within_3.6_Å_of_the_guest_xyz": "O -1.06 -0.68 1.16; O -0.69 1.79 -0.32; O 1.43 1.34 -1.09; Si -0.26 -2.05 -1.09; Si 2.04 -0.30 1.42; O 0.01 1.62 2.40; Zr 1.13 2.54 0.90; O 2.61 1.24 1.36; Zr -2.69 1.81 0.26; O -1.67 -2.77 -1.06; O -3.02 0.61 -1.63; O 0.78 -2.60 -2.21; O -0.92 1.34 -3.13; O 1.70 -0.58 3.04"}, "hops": [{"top_eV": 1.81, "top_is": "the highest point of a pull or a band, as no saddle converged", "neighbours_at_the_top_Å": "O 1.87, O 2.10, O 2.11, Si 2.36, Si 2.43", "next_site_eV": 0.61, "neighbours_there_Å": "O 1.77, O 2.10, O 2.19, Si 2.42, Zr 2.96", "guest_moves_Å": 2.0, "film's_largest_move_Å": 1.8, "lesser_sites_passed": 4}, {"top_eV": 1.62, "neighbours_at_the_top_Å": "O 1.76, O 2.11, O 2.23, O 2.62, Zr 2.72, Si 3.07", "next_site_eV": 0.13, "neighbours_there_Å": "O 1.83, O 2.00, O 2.09, Zr 2.56, O 2.71", "guest_moves_Å": 1.2, "film's_largest_move_Å": 1.2}, {"top_eV": 1.97, "neighbours_at_the_top_Å": "O 1.87, O 2.13, O 2.26, Si 2.65", "next_site_eV": 1.47, "neighbours_there_Å": "O 1.97, O 2.06, O 2.15, O 2.28, Zr 2.64", "guest_moves_Å": 3.2, "film's_largest_move_Å": 2.0, "lesser_sites_passed": 6}, {"top_eV": 2.11, "neighbours_at_the_top_Å": "O 1.98, O 2.07, O 2.12, O 2.31, Zr 2.57, Zr 2.72", "next_site_eV": 0.79, "neighbours_there_Å": "O 2.03, O 2.06, O 2.07, O 2.27, O 2.72, Zr 2.73", "guest_moves_Å": 3.4, "film's_largest_move_Å": 1.9, "lesser_sites_passed": 8}, {"top_eV": 2.12, "neighbours_at_the_top_Å": "O 1.79, O 2.17, O 2.33, Si 2.36, O 2.54, Zr 2.91", "next_site_eV": 0.11, "neighbours_there_Å": "O 1.80, O 1.90, O 2.15, Si 2.44, Si 2.44", "guest_moves_Å": 1.7, "film's_largest_move_Å": 2.6, "lesser_sites_passed": 3}, {"top_eV": 2.64, "neighbours_at_the_top_Å": "O 1.71, O 1.95, O 2.24, Si 2.33, Si 2.50", "next_site_eV": 2.29, "neighbours_there_Å": "O 1.77, O 1.92, O 2.05, Si 2.35, Si 2.53", "guest_moves_Å": 1.8, "film's_largest_move_Å": 2.6}], "film's_bonds_changed_at_the_end": {"broken": {"Si–O": 3, "Zr–O": 3}, "made": {"Zr–O": 5, "Si–O": 1}}, "lasting_change_in_the_film_eV": 5.0}}}, "doubts": ["Some of these results are doubtful; see the notes after them."], "notes_on_the_results": {"doubts": ["In cell 1 the guest leaves the film damaged, so a lower way probably exists, which may be a collective one.", "In the single step over the highest top in cell 1, one of the film's atoms moves 1.4 Å, and the guest only 0.4 Å. That may be what frees the guest, or a lower chain may avoid it.", "At the lowest site in cell 2, the program questions the state or energy in HSE06 and DD-PBE0 (unconfirmed_nonmagnetic_state).", "In cell 2 the guest leaves the film damaged, so a lower way probably exists, which may be a collective one."]}, "run_times": ["further relaxations at one charge, in r²SCAN at the searches' cutoff, in our DFT code, 2 runs (109 atoms): 134 to 199 s each on one H100.", "a stretch of the search for hops, in r²SCAN at the searches' cutoff, in our DFT code, 4 runs (109 atoms): 593 to 1,944 s each on one H100.", "searches for saddles and their ends with a learned potential, and not DFT, 4 runs (109 atoms): 738 to 871 s each on one shared H100.", "saddles from proposed paths, in r²SCAN at the searches' cutoff, in our DFT code, 2 runs (109 atoms): 427 to 461 s each on one H100.", "bands that could complete a lower chain, in r²SCAN at the searches' cutoff, in our DFT code, 2 runs (109 atoms): 67 to 97 s each on one H100.", "single points in r²SCAN, with the search for lower states, in our DFT code, 8 runs (108 to 109 atoms): 84 to 1,985 s each on 8 vCPUs (AMD EPYC 9755).", "single points in r²SCAN, then r²SCAN+rVV10, then PBEsol, with the search for lower states, in our DFT code, 5 runs (109 atoms): 254 to 394 s each on 8 vCPUs (AMD EPYC 9755).", "single points in HSE06, then DD-PBE0, with the search for lower states, in our DFT code, 5 runs (109 atoms): 34 to 64 s each on one H100.", "relaxations of the film with the guest taken out, in r²SCAN at the searches' cutoff, in our DFT code, 2 runs (108 atoms): 460 to 585 s each on 4 vCPUs (AMD EPYC 9755)."]}